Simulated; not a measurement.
{"formula": "BaSiP2", "space_group": "C2/c", "property": "orbital make-up of the electronic states", "method": {"name": "r²SCAN+rVV10, with Löwdin's projections of the states", "program": "our DFT code", "known_error": "In our tests on 61 crystals, our DFT code and VASP agreed within 0.05 eV on a centre and 1 point on a share nine times in ten, but another choice of orbitals often changes a share by 10 to 60% of itself, and typically moves a centre by 0.1 eV, or by 0.3 for an early metal's d and 0.7 for a metal's p."}, "notes": ["Our DFT code projects the states on free atoms' orbitals, made orthogonal by Löwdin's method, and our own script averages over energy, so counts and shares are approximate.", "A shell's centre is the mean energy of the middle 80% of its filled states, over all its element's atoms, and its marks are the means around their 10% and 90% points. Its count includes its share of the bonds, so a formally empty shell has one too.", "Energies are from the valence-band top, and states are counted down to −17 eV. A shell may have gaps between its marks, so its centre is a mean and needn't be a level. Weight in a distant band can pull a mark far out, and the centre too.", "The shares of the highest filled and the lowest empty state are means over any states that are degenerate with them. Those within 0.3 eV can differ, since a flatter band nearby can outweigh that state.", "The rest of the states lies in shells that aren't named, such as most elements' outer s, or in no orbital, as between the atoms. Most metals' empty p shells aren't projected on, so their neighbours' counts and shares take in part of that weight.", "The empty d shell of Ba is projected on for the shares, and not for the counts.", "The d shell of Ba is wide enough to take in part of the neighbours' states, so its weight in the filled states can be too high.", "These states are calculated without spin–orbit coupling, which would split Ba 5p."], "caution": "The crystal's structure or ground state is in some doubt; see the notes after the results.", "values": {"filled_shells": {"Ba 5p": {"electrons_per_atom": 6.0, "centre_eV": -13.04, "lower_mark_eV": -13.7, "upper_mark_eV": -12.0}, "Si 3p": {"electrons_per_atom": 2.5, "centre_eV": null, "lower_mark_eV": null, "upper_mark_eV": -2.0}, "P 3p": {"electrons_per_atom": 4.2, "centre_eV": -2.11, "lower_mark_eV": -6.0, "upper_mark_eV": -0.4}}, "shares_within_0.3_eV_of_the_valence_band_top_percent": {"P 3p": 86, "Ba 5d": 8, "Si 3p": 1, "the rest": 5}, "shares_within_0.3_eV_of_the_conduction_band_bottom_percent": {"Ba 5d": 57, "Si 3p": 17, "P 3p": 10, "the rest": 17}, "shares_of_the_highest_filled_state_percent": {"P 3p": 91, "Ba 5d": 3, "Si 3p": 1, "the rest": 4}, "shares_of_the_lowest_empty_state_percent": {"Ba 5d": 55, "Si 3p": 19, "P 3p": 9, "the rest": 17}}, "structure": {"cell": {"a": 10.402, "b": 10.402, "c": 14.737, "beta": 100.17}, "sites": [["Ba", "8f", 0.0362, 0.1872, 0.3944], ["Ba", "8f", 0.2148, 0.4379, 0.1097], ["Si", "8f", 0.1029, 0.1887, 0.6666], ["Si", "8f", 0.1446, 0.4362, 0.8334], ["P", "4e", 0, 0.4313, 0.25], ["P", "4e", 0, 0.9436, 0.25], ["P", "8f", 0.0442, 0.3128, 0.9275], ["P", "8f", 0.2065, 0.0623, 0.5754], ["P", "8f", 0.2438, 0.1878, 0.2498]], "relaxed_in": "r²SCAN+rVV10", "starting_structure": "a calculated one from the Alexandria database"}, "ground_state": {"method": "r²SCAN+rVV10", "program": "our DFT code", "energy_above_hull_meV_per_atom": 0, "magnetic_order": "none"}, "notes_on_the_results": {"notes": ["Part of Si 3p lies far down, among the s bands, which pull its lower mark down to −10.5 eV, and can pull its centre too, which comes out at −5.22 eV, so neither is given as a value.", "The highest energy at which Ba 5p holds most of the states is −12.38 eV, with no empty range between that and the next filled states.", "The remaining notes are on the crystal's structure and ground state.", "An estimate puts this formula's other structure higher. It rests on a stored DFT result in our DFT code's r²SCAN, shifted by a fit to the scale of our DFT code's r²SCAN+rVV10. Only the shift depends on a structure that a learned potential relaxed.", "At its size, the gap in r²SCAN+rVV10 is typically 20 to 40% too narrow, by our tests, and can be under half the real one."]}, "run_times": {"this_property": ["Our DFT code, r²SCAN+rVV10 single point with density of states, 2 runs (32 atoms, 48 k-points, 256-point k-mesh for the density of states): 98 s to 1.8 min each on 16 vCPUs (AMD EPYC).", "Of these, the runs added for the analysis of the shells (methods run: r²SCAN+rVV10) used 26 vCPU-minutes.", "Of these, the runs added for the analysis of the band edges (methods run: r²SCAN+rVV10) used 29 vCPU-minutes.", "A calculation may also rest on runs that weren't added for it."]}}